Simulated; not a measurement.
{"formula": "SrWO4", "space_group": "I4_1/a", "property": "phonon-limited carrier mobility", "of": {"carriers": "electrons"}, "method": {"name": "Iterated Boltzmann equation with all phonons and electron–phonon matrix elements in PBEsol at the structure given, dipoles and quadrupoles included, on bands that our own script fitted to HSE06's, with spin–orbit coupling in the bands but not in the permittivities", "program": "ABINIT 10.8.3, and our DFT code for HSE06's bands", "known_error": "It leaves out defects and polarons, and in our tests on oxides of early transition metals, for KTaO₃'s and anatase's electrons, it gave five and eight times the measured mobilities."}, "notes": ["The conductivity mass is the harmonic mean over three axes.", "Values without an axis are means over directions.", "The remaining notes are on the crystal's structure and ground state.", "In a wide-gap oxide of Ti, V, Nb, Ta, Mo or W, the gap in r²SCAN is typically 0 to 15% below the measured edge of absorption, by our tests."], "caution": "Some of these results are doubtful; see the notes after them.", "structure": {"origin_choice": 2, "cell": {"a": 5.431, "c": 11.936}, "sites": [["Sr", "4a", 0, 0.25, 0.125], ["W", "4b", 0, 0.25, 0.625], ["O", "16f", 0.1411, 0.015, 0.7076]], "relaxed_in": "r²SCAN", "starting_structure": "a calculated one from the Materials Project"}, "values": {"drift_mobility_300K_cm2_per_V_s": 2.4, "weighted_mobility_300K_cm2_per_V_s": 17, "diffusion_coefficient_300K_cm2_per_s": 0.062, "momentum_relaxation_time_300K_fs": 4.6, "acoustic_branches_share_of_resistance_to_nearest_5_percent": null, "conductivity_mass_300K_in_electron_masses": 3.4, "conductivity_mass_by_axis_300K_in_electron_masses": {"a": 2.5, "c": 9.9}, "density_of_states_mass_of_all_valleys_300K_in_electron_masses": 3.7, "effective_density_of_states_300K_1e19_per_cm3": 18, "modelled_seebeck_coefficient_at_1e18_per_cm3_300K_microvolt_per_K": -610, "modelled_highest_power_factor_300K_microwatt_per_cm_K2": null, "electronic_permittivity": 3.2, "static_permittivity": 9.3, "highest_phonon_energy_meV": 114}, "measured": ["The measured static permittivity is 8.6, by microwave measurement, on a dense ceramic (Cheng et al., Journal of Alloys and Compounds, 2013).", "A static permittivity can change greatly with temperature where a phonon is soft."], "ground_state": {"method": "r²SCAN", "program": "our DFT code", "energy_above_hull_meV_per_atom": 0, "magnetic_order": "none"}, "notes_on_the_results": {"notes": ["The conductivity mass isn't shown to be converged with the carriers' mesh of wavevectors.", "Along at least one direction, the mobility isn't converged.", "The power factor isn't converged with the carriers' mesh of wavevectors.", "At their thermal speed the carriers would travel less than 0.5 nm between collisions, so transport in bands, which the calculation assumes, doesn't hold.", "Of the electrons, 97% lie in one valley at Γ and 3% in four valleys near k = (0.33, 0.5, 0) in the cell's reciprocal vectors (147 meV further from the gap). The valleys' places and number are PBEsol's.", "The acoustic phonons (the three lowest branches) cause less than about 3% of the resistance, as found by a run with them alone, though its mesh may be too coarse for that to hold.", "The permittivities are PBEsol's, with its gap widened by 1.57 eV, as much as HSE06 widens it between PBEsol's edges. 1/ε∞ − 1/ε₀, together with the polar phonons' energy, sets how strongly those of long wavelength scatter. At shorter wavelengths the scattering keeps more of PBEsol's own screening.", "The Seebeck coefficient and the power factor are from a model with these carriers alone, in which the conductivity is a power of the energy, fitted to the Boltzmann equation's solution. The power factor is the highest within the doping that the model covers, at about 2 × 10²⁰ per cm³. The model leaves out scattering by dopants, screening by their carriers, and phonon drag. In our tests on 19 samples of seven crystals, within the doping that it covers, the model gave 0.3 to 1.4 times the measured Seebeck coefficients, and typically 0.8 times. It gave 1.2 to 6 times four measured power factors. Whether a crystal with so wide a gap can be doped that far isn't calculated. With a third as many wavevectors the power factor is 61% higher, so it isn't converged. On that mesh the mobility changes the other way, so the difference comes from the model's fitted exponent or the density-of-states mass.", "With PBEsol's own bands (conductivity mass 3.4 mₑ) and electronic permittivity (3.5), the mobility would be about the same. With a third as many wavevectors for the carriers, the mobility is 18% lower, so a finer mesh would probably raise it further. That is for the mean. The coarser mesh gives 1.8 in the basal plane and 2.3 along c, so the mobility isn't converged in any direction. That coarser mesh, or one like it, gave the acoustic phonons' share and the values on PBEsol's own bands, which may be far off, so the share isn't among the values.", "The run's two meshes differ by a factor of over 1.5 in the mobility in the basal plane, the mobility along c and the power factor, which therefore aren't among the values.", "The electrons are so heavy that they may be trapped as polarons and hop. Their mobility would then be far lower than the one calculated.", "The mobility comes out at 2.4 cm²/(V s) as a mean over directions, with 3.1 in the basal plane and 1.1 along c.", "The power factor comes out at 1.9 μW/(cm K²)."]}, "run_times": {"this_property": ["ABINIT, PBEsol search for band valleys with its ground state (12 atoms, bands with spin–orbit coupling): 1.8 h on 32 vCPUs (AMD EPYC).", "ABINIT, PBEsol DFPT electron–phonon coupling with its ground state and iterative Boltzmann mobilities (12 atoms, 3×3×3 q-mesh, k-meshes up to 10×10×10 near the band edge, bands with spin–orbit coupling): 6.7 h on 60 vCPUs (AMD EPYC)."]}}